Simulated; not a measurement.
{"formula": "CuInSnSe4", "space_group": "I-4", "property": "electronic permittivity and Born charges", "method": {"name": "HSE06 perturbation theory, with the ions held, on the structure from r²SCAN+rVV10", "program": "dft", "known_error": "In our tests of HSE06 on 19 crystals without moments, the electronic permittivity was typically 2% from the measured one, and at worst 35% too low."}, "notes": ["The indices and the reflectance, at normal incidence, hold well below the gap and above the vibrations, and the polarisability is by Clausius and Mossotti's relation. A single permittivity is a mean over directions, and the single index and the reflectance follow from the mean electronic permittivity. The principal indices are listed lowest first, and the birefringence is their spread.", "Tensors have x along a and y in the plane of a and b, and a Born tensor is that of the atom at its site's listed position, with a row for each direction of the field.", "The structure's stability wasn't tested in HSE06.", "The values leave out spin–orbit coupling.", "The remaining notes are on the crystal's structure and ground state.", "r²SCAN+rVV10 puts Cu's and Ag's filled d levels too high, so such a compound's gap is typically 0.6 to 1.1 eV too narrow, and can close."], "caution": "Some of these results are doubtful; see the notes after them.", "values": {"electronic_permittivity": 7.76, "refractive_index": 2.78, "principal_refractive_indices": [2.768, 2.768, 2.817], "birefringence": 0.049, "reflectance_below_the_gap": 0.222, "electronic_polarisability_Å3_per_formula_unit": 30.5, "electronic_permittivity_tensor": [[7.66, 0, 0], [0, 7.66, 0], [0, 0, 7.94]], "born_charges_e": [{"site": "Cu", "mean": 0.82, "tensor": [[0.85, -0.12, 0], [0.12, 0.85, 0], [0, 0, 0.75]]}, {"site": "In", "mean": 2.88, "tensor": [[2.84, -0.8, 0], [0.8, 2.84, 0], [0, 0, 2.96]]}, {"site": "Sn", "mean": 3.0, "tensor": [[2.75, 0.36, 0], [-0.36, 2.75, 0], [0, 0, 3.49]]}, {"site": "Se", "mean": -1.67, "tensor": [[-1.32, -0.02, 0.04], [-0.3, -1.91, -0.67], [0.15, -0.71, -1.8]]}]}, "structure": {"cell": {"a": 5.715, "c": 11.284}, "sites": [["Cu", "2a", 0, 0, 0], ["In", "2b", 0, 0, 0.5], ["Sn", "2c", 0, 0.5, 0.25], ["Se", "8g", 0.2154, 0.2548, 0.8693]], "relaxed_in": "r²SCAN+rVV10", "starting_structure": "a calculated one from the Materials Project"}, "ground_state": {"method": "r²SCAN+rVV10", "program": "dft", "energy_above_hull_meV_per_atom": 14, "magnetic_order": "none"}, "notes_on_the_results": {"notes": ["Where the gap without exact exchange is narrow or closed, as it is here, HSE06's electronic permittivity can be far off."]}, "run_times": {"this_property": ["HSE06 single point (7 atoms, 4×4×4 k-mesh): 27 s on 16 vCPUs (AMD EPYC).", "HSE06 DFPT permittivity and Born charges with their ground state (7 atoms, 4×4×4 k-mesh, 8×8×8 non-uniform k-mesh for the field's response in a reduced basis, 3×3×3 k-mesh for the exact exchange in that response): 17 min on 32 vCPUs (AMD EPYC).", "Together these used 9.1 vCPU-hours."]}}